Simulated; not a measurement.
{"formula": "BiCr2SbO8", "space_group": "Cmmm", "property": "refractive index and optical absorption", "method": {"name": "r²SCAN+U by independent particles, moved to HSE06's gap, without excitons, local fields, phonons or spin–orbit coupling", "program": "dft", "known_error": "We have no test on magnets, and in our tests on 54 other crystals with direct gaps over 1.2 eV, it missed the refractive index measured below the gap by 3% on average."}, "notes": ["The onsets share the error of HSE06's gap. In our tests on 44 magnetic insulators of 3d metals, HSE06 missed the measured gap, mostly an edge of absorption, by 0.7 eV on average, and was usually too wide.", "The remaining notes are on the crystal's structure and ground state.", "In our tests on oxides, the gap in r²SCAN with a U missed measured ones by 0.5 eV on average, and was about as often too wide as too narrow.", "r²SCAN+U can choose the wrong magnetic order, or give one to a crystal that really has none."], "caution": "Some of these results are doubtful; see the notes after them.", "structure": {"cell": {"a": 6.468, "b": 6.606, "c": 6.329}, "sites": [["Bi", "2a", 0, 0, 0], ["Cr", "4l", 0, 0.5, 0.2571], ["Sb", "2d", 0, 0, 0.5], ["O", "4g", 0.3175, 0, 0], ["O", "4h", 0.305, 0, 0.5], ["O", "8n", 0, 0.1995, 0.2634]], "relaxed_in": "r²SCAN+U (U = 1 eV on Cr)", "starting_structure": "a calculated one from the Alexandria database"}, "values": {"refractive_index_at_long_wavelengths": 2.26, "electronic_permittivity": 5.09, "refractive_index_at_589_nm": 2.41, "refractive_index_at_589_nm_by_polarisation": {"along a": 2.46, "along b": 2.34, "along c": 2.42}, "birefringence_at_long_wavelengths": 0.143, "birefringence_at_589_nm": 0.127, "abbe_number": null, "onset_of_direct_absorption_at_1_per_μm_eV": 2.44, "onset_above_band_gap_eV": 0.54, "onset_of_direct_absorption_at_10_per_μm_eV": 3.08, "direct_absorption_at_589_nm_per_μm": 0.13, "efficiency_of_an_ideal_solar_cell_0.5_μm_thick_by_direct_absorption_percent": 12.3}, "ground_state": {"method": "r²SCAN+U", "program": "dft", "energy_above_hull_meV_per_atom": 77, "magnetic_order": "antiferromagnetic"}, "notes_on_the_results": {"notes": ["Every transition is moved up by 1.16 eV, which makes the least direct gap 1.91 eV, as in HSE06. That is also its band gap, to within 0.02 eV.", "The transition across r²SCAN+U's least direct gap is forbidden or nearly so: its Kane energy 2|p|²/m is under 0.01 eV. The first transition at that point whose mean Kane energy is 1 eV or more lies 2.51 eV higher.", "Direct absorption that is under 1 per μm, but can still matter in a thick piece, begins at the least direct gap of 1.91 eV.", "Some polarisation reaches 1 per μm at 2.29 eV, and at 2.68 eV all of them do, a spread of 0.39 eV. By axis, it is first reached at 2.67 eV along a, 2.29 eV along b and 2.52 eV along c.", "Up to 9 eV, the mean ε₂, smoothed, has peaks of 2.6 at 4.0 eV and 6.3 at 7.7 eV.", "Light of 589 nm lies above the direct gap, so the index there is the real part of a complex one, which we haven't tested and which can change fast with the wavelength. The mean index rises by 0.1889 from 656 to 486 nm, for an Abbe number of 7.5, which doesn't count, since the crystal absorbs at or near those wavelengths.", "Sunlight (AM1.5G) offers 16.9 mA/cm² above the band gap of 1.90 eV, of which a film 500 nm thick on a mirror, with no reflection at its front, absorbs 8.4. With only the radiative loss of a perfect absorber with that gap, a film's efficiency would be 12.3%. That is as uncertain as the absorption near the edge.", "The shift exceeds the gap that it corrects, so the strength of the absorption near the edge is uncertain. Where that absorption is strong, the index is uncertain too, even at long wavelengths. In a magnet one shift for all transitions is crude, and those within an ion's own shell, which colour many such crystals, are missing. Its magnetic order, with its orbitals, has less symmetry than the given structure, and so adds to any difference between polarisations. Domains, or warmth, would average that part out. If p, d or f levels of Bi and Sb form a band edge, spin–orbit coupling mixes them, which can brighten a weak or forbidden transition, though not one that parity forbids, and can shrink the spread between polarisations.", "The order of its spins splits polarisations that the given structure makes alike, so the spread of the onsets is unsure, and the birefringence may owe something to that order."]}, "run_times": {"this_property": ["HSE06 single point with band energies (24 atoms, 30 k-points, bands at 6 k-points, spin-polarised): 82 s on 16 vCPUs (AMD EPYC).", "r²SCAN+U single point with independent-particle optics, 2 runs (24 atoms, 384 k-points, spin-polarised): 71 s (1 k-point for the optics, 50 empty bands) and 98 min (83 empty bands) on 16 vCPUs (AMD EPYC).", "Together these used 27 vCPU-hours."]}}